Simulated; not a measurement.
{"formula": "InSbSeS2", "space_group": "P2_1/m", "property": "band gap under pressure", "method": {"name": "r²SCAN+rVV10, from cells of slightly less and more volume with the shape and atoms relaxed, at 0 K", "program": "dft", "known_error": "In our tests of r²SCAN on nine mostly stiff crystals without moments, the gap's dE/d ln V was on average 1.0 eV from the measured one and its dE/dP 7 meV per GPa, though a soft crystal's error per GPa can be many times that."}, "notes": ["Its molecules, chains or layers are only weakly bound to one another, so the modulus, and any slope per GPa, is rough.", "The slopes leave out spin–orbit coupling, which can change them.", "The remaining notes are on the crystal's structure and ground state.", "The gap in r²SCAN+rVV10 is typically 20 to 30% too narrow, by our tests."], "structure": {"cell": {"a": 6.314, "b": 5.334, "c": 7.893, "beta": 99.1}, "sites": [["In", "2e", 0.1233, 0.25, 0.3747], ["Sb", "2e", 0.2368, 0.25, 0.9385], ["Se", "2e", 0.4739, 0.25, 0.2506], ["S", "2e", 0.8897, 0.25, 0.0651], ["S", "2e", 0.9236, 0.25, 0.6166]], "relaxed_in": "r²SCAN+rVV10", "starting_structure": "a calculated one from the Alexandria database"}, "values": {"gap_slope_with_pressure_meV_per_GPa": -242, "gap_slope_with_log_volume_eV": 4.65, "least_direct_gap_slope_with_log_volume_eV": 4.04, "hydrostatic_bulk_modulus_GPa": 19.3}, "ground_state": {"method": "r²SCAN+rVV10", "program": "dft", "energy_above_hull_meV_per_atom": 123, "band_gap_eV": 1.3, "band_gap_with_spin_orbit_eV": 1.29, "magnetic_order": "none"}, "notes_on_the_results": {"notes": ["With 2% less and more volume (steps of 0.02 in ln V), and the shape and atoms relaxed, the pressure changes by +0.43 and −0.35 GPa, which is a bulk modulus of 19.3 GPa. Each 1% of volume changes a by 0.55%, b by 0.16% and c by 0.18%, and the angles too.", "The r²SCAN+rVV10 gap changes by −96 meV when squeezed and by +90 meV when stretched, so dE/d ln V is 4.65 eV and dE/dP is −241.5 meV per GPa.", "The least direct gap changes by −83 meV when squeezed and by +78 meV when stretched, so its dE/d ln V is 4.04 eV and its dE/dP is −209.9 meV per GPa."]}, "run_times": {"this_property": ["r²SCAN+rVV10 relaxation in a fixed cell, 9 runs (10 atoms, 150 k-points): from 16 s (4 steps) to 37 s (8 steps) on 16 vCPUs, summing to 4.0 min.", "r²SCAN+rVV10 single point with band energies, 3 runs (10 atoms, 36 k-points): from 8 s (bands at 63 k-points) to 14 s (bands at 62 k-points) on 16 vCPUs (Intel Xeon), summing to 34 s.", "Together these used 72 vCPU-minutes."]}}